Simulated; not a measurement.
{"formula": "In2TeSe4", "space_group": "I4/m", "property": "Seebeck coefficient against doping and temperature", "of": {"carriers": "holes"}, "method": {"name": "Boltzmann equation at a constant relaxation time, on r²SCAN's bands with spin–orbit coupling and without rVV10", "program": "The DFT code and BoltzTraP2 26.3.1"}, "notes": ["BoltzTraP2 interpolated the bands from 500 k-points that symmetry leaves distinct, and misses further points near the edges by about 1 meV.", "Each mass is that of one parabolic band with as many holes and the same conductivity or Seebeck coefficient.", "The values without an axis are for grains of all orientations side by side.", "While one sign of carrier conducts, the coefficient depends on how the relaxation time changes with energy, and not on its length. The second set of values has scattering in proportion to the density of states, which in doped crystals missed measurements by more, nearly always falling short, and sometimes had the wrong sign.", "Doping only moves the Fermi level in the static crystal's bands, which is crude at 10²¹ per cm³. Phonon drag and polarons are left out, and whether the crystal can be so doped or so heated isn't calculated.", "The remaining notes are on the crystal's structure and ground state.", "The gap in r²SCAN+rVV10 is typically 20 to 30% too narrow, by our tests."], "caution": "Some of these results are doubtful; see the notes after them.", "values": {"net_doping_per_cm3": [1e+18, 1e+19, 1e+20, 1e+21], "seebeck_coefficient_microvolt_per_K": {"300 K": [744, 546, 348, 153], "600 K": [797, 599, 400, 202], "900 K": [820, 624, 425, 225]}, "seebeck_coefficient_with_scattering_by_density_of_states_microvolt_per_K": {"300 K": [713, 515, 318, 133], "600 K": [797, 598, 400, 208], "900 K": [783, 641, 443, 248]}, "seebeck_coefficient_by_axis_microvolt_per_K": {"a": {"300 K": [746, 547, 349, 154], "600 K": [800, 601, 403, 204], "900 K": [824, 627, 428, 229]}, "c": {"300 K": [739, 540, 342, 146], "600 K": [788, 589, 390, 191], "900 K": [804, 610, 411, 210]}}, "conductivity_over_relaxation_time_1e18_per_ohm_m_s": {"300 K": [0.018, 0.18, 1.8, 16], "600 K": [0.013, 0.13, 1.3, 12], "900 K": [0.011, 0.11, 1.1, 10]}, "conductivity_over_relaxation_time_by_axis_1e18_per_ohm_m_s": {"a": {"300 K": [0.022, 0.22, 2.1, 19], "600 K": [0.016, 0.16, 1.6, 15], "900 K": [0.013, 0.13, 1.3, 12]}, "c": {"300 K": [0.011, 0.11, 1.1, 9.5], "600 K": [0.0075, 0.075, 0.75, 6.8], "900 K": [0.0058, 0.058, 0.57, 5.3]}}, "undoped_seebeck_coefficient_microvolt_per_K": {"900 K": -732}, "undoped_seebeck_coefficient_with_scattering_by_density_of_states_microvolt_per_K": {"900 K": -891}, "undoped_seebeck_coefficient_by_axis_microvolt_per_K": {"a": {"900 K": -674}, "c": {"900 K": -851}}, "undoped_conductivity_over_relaxation_time_1e18_per_ohm_m_s": {"900 K": 0.0011}, "undoped_conductivity_over_relaxation_time_by_axis_1e18_per_ohm_m_s": {"a": {"900 K": 0.0011}, "c": {"900 K": 0.0011}}, "undoped_carriers_of_each_sign_per_cm3": {"900 K": 1.2e+16}, "fermi_level_below_the_valence_band_top_eV": {"300 K": [-0.17, -0.11, -0.05, 0.02], "600 K": [-0.39, -0.27, -0.15, -0.02], "900 K": [-0.62, -0.44, -0.26, -0.07]}, "conductivity_mass_in_electron_masses": {"300 K": [1.6, 1.6, 1.6, 1.8], "600 K": [2.2, 2.2, 2.2, 2.3], "900 K": [2.7, 2.7, 2.7, 2.8]}, "seebeck_mass_in_electron_masses": {"300 K": [7.0, 7.0, 6.9, 6.3], "600 K": [5.3, 5.3, 5.2, 4.9], "900 K": [4.2, 4.2, 4.2, 4.0]}, "highest_power_factor_over_relaxation_time_1e10_W_per_m_K2_s": {"300 K": 39, "600 K": 49, "900 K": 51}, "doping_at_that_power_factor_per_cm3": {"300 K": 7e+20, "600 K": 1e+21, "900 K": 1e+21}, "seebeck_coefficient_at_that_power_factor_microvolt_per_K": {"300 K": 181, "600 K": 202, "900 K": 225}, "gap_of_these_bands_eV": 1.65}, "structure": {"cell": {"a": 7.566, "c": 6.965}, "sites": [["In", "4d", 0, 0.5, 0.25], ["Te", "2a", 0, 0, 0], ["Se", "8h", 0.1891, 0.3236, 0]], "relaxed_in": "r²SCAN+rVV10", "starting_structure": "a calculated one from the Alexandria database"}, "ground_state": {"method": "r²SCAN+rVV10", "program": "dft", "energy_above_hull_meV_per_atom": 0, "magnetic_order": "none"}, "notes_on_the_results": {"notes": ["The bands have a gap of 1.65 eV, against a gap of 1.64 eV without spin–orbit coupling.", "Within 0.3 eV of their top, the valence bands have maxima at a point near k = (0.5, 0.5, 0.28) (4 valleys) and at the zone-boundary point k = (0.5, 0.5, 0) (2 valleys, 0.10 eV lower). Here k is in the reciprocal axes of the conventional cell. Valleys with a barrier of under 15 meV between them count as one.", "At 900 K and light doping, the undoped crystal's own electrons and holes shrink the second set's values, which then hang on the gap.", "The undoped values hang on the gap, and the coefficient above all on the assumption that electrons and holes have the same relaxation time. At 900 K they hold only for a perfect crystal, since a real one's defects can outnumber so few carriers. At 900 K the coefficient can be tens of μV/K off, since the sums count no state over 18 kT from the Fermi level. At 300 and 600 K the gap is too wide for the sums to give them.", "The highest power factor is sought among the dopings of 10¹⁷ to 10²¹ per cm³ that give the coefficient the carriers' own sign, and leave the Fermi level within 0.5 eV of the gap. At 600 and 900 K it is still rising at one of those limits."], "on_the_method": {"known_error": "In our only tests with gaps over 1 eV in r²SCAN, on three oxides and TiCoSb, whose gaps reach 2.2 eV, it fell short of all 14 measured coefficients, typically by a third."}}, "run_times": {"this_property": ["r²SCAN single point, 2 runs (7 atoms): 5 s (45 k-points) and 33 s (192 k-points) on 4 vCPUs (Intel Xeon Platinum 8488C).", "r²SCAN single point with band energies, 4 runs (7 atoms, 45 k-points): from 5 s (bands at 43 k-points) to 15 s (bands at 57 k-points) on 4 vCPUs, summing to 40 s.", "r²SCAN+SOC single point with band energies, 4 runs (7 atoms, 45 k-points): from 9 s (bands at 27 k-points) to 35 s (bands at 260 k-points) on 16 vCPUs (AMD EPYC), summing to 75 s.", "BoltzTraP2, band interpolation and Boltzmann transport (7 atoms, 8 bands, 500 irreducible k-points): 14 s on 4 vCPUs (AMD EPYC).", "BoltzTraP2, band interpolation and search for valleys (7 atoms, 8 bands, 500 irreducible k-points): 12 s on 4 vCPUs (AMD EPYC).", "Together these used 27 vCPU-minutes."]}}